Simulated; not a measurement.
{"material": "amorphous Ge₀.₉Si₀.₁O₁.₇₁N₀.₁₉ on GaN", "family": "amorphous insulators on GaN and silicon carbide", "design": {"channel": "GaN", "host": "Ge", "guest": "Si", "share": 0.1, "nitrogen": 0.1}, "what": "one periodic stack of amorphous Ge₀.₉Si₀.₁O₁.₇₁N₀.₁₉ and GaN(0001), with two interfaces", "formula": "Ga120Ge37H18N128O79Si4", "method": "Quenched from the melt with the learned potential PET-MAD, and partly relaxed in r²SCAN with the channel's inner planes held. The barriers use this stack's line-up, HSE06 edges for the channel, and dielectric-dependent PBE0 edges for the vibrating glass. The channel is two mirrored halves, whose backs are capped with hydrogen and face each other across a gap.", "check_against_measurements": {"summary": "Barriers for holes were compared with 18 photoemission values from three groups, mostly of simple oxides on GaN. A change of insulator within one group's values was 0.63 eV off, against 1.03 eV for predicting no change, but among the metal oxides alone it was hardly better than predicting no change. Barriers for electrons failed the same check (1.6 eV off, no better than no change), and oxynitrides, the interface's own dipole and the other properties are unchecked.", "properties": {"barrier for holes": {"bar": "missed, with an error in a change of 0.63 eV, where 0.5 was allowed and predicting no change gives 1.03", "least_change_taken_as_resolved": "0.65 eV"}}, "failed": {"barrier for electrons": "an error in a change of 1.63 eV, against a bar of 0.50 and 1.60 for predicting no change"}}, "known_limit": "Against 12 measured cases on GaN and SiC, ten of this method's conduction edges were within about 0.8 eV, as often high as low. MgO's was about 3 eV too low, and that of an oxide of Al and Ti 1.5 eV too high. So a change in the barrier for electrons between insulators was no better than predicting none.", "caveats": ["By our own rule, a cell is partly crystallised if its cations' strongest Bragg peak is over half a perfect crystal's. Glassy ones have 0.15 to 0.4 of it, and some lie between.", "The hybrid's gaps of these glasses can miss those of real films by about 2 eV either way. Silica's is 9.9 eV against a measured 8.9 (Afanas'ev and Stesmans, 2000), and MgO's barriers on GaN are 2.3 eV for holes and 0.1 for electrons, against a measured 1.2 and 2.8 (Supardan and colleagues, 2019)."], "quench_ps": 13.8, "partly_crystallised": false, "strongest_bragg_peak_of_the_cations": 0.324, "barriers_ev": {"electrons": 0.363, "holes": 2.617}, "r2scan_gap_at_one_k_point_ev": 0.749, "largest_force_left_ev_angstrom": 0.074, "structure_from_learned_potential": {"lattice_angstrom": [[9.567, 5.524, 0.0], [-9.567, 5.524, 0.0], [0.0, 0.0, 50.011]], "sites_fractional": [["Ga", 0.992, 0.4999, 0.5637], ["Ga", 0.1716, 0.8348, 0.5596], ["Ga", 0.0037, 0.9988, 0.5597], ["Ga", 0.1641, 0.331, 0.5622], ["Ga", 0.3392, 0.6669, 0.5634], ["Ga", 0.337, 0.1697, 0.5601], ["Ga", 0.502, 0.502, 0.5605], ["Ga", 0.6727, 0.8413, 0.5619], ["Ga", 0.5008, 0.0021, 0.5605], ["Ga", 0.663, 0.3304, 0.5591], ["Ga", 0.8331, 0.6705, 0.5608], ["Ga", 0.8324, 0.1673, 0.5608], ["N", 0.1675, 0.6618, 0.55], ["N", 0.3344, 0.0036, 0.5472], ["N", 0.1681, 0.167, 0.5479], ["N", 0.3311, 0.4965, 0.5488], ["N", 0.5018, 0.8351, 0.5483], ["N", 0.5, 0.3356, 0.5473], ["N", 0.6677, 0.6718, 0.548], ["N", 0.8394, 0.0033, 0.5481], ["N", 0.6666, 0.1672, 0.5469], ["N", 0.8296, 0.5012, 0.5482], ["N", 0.0021, 0.8331, 0.547], ["N", 0.9995, 0.3369, 0.5495], ["Ga", 0.1669, 0.6649, 0.5103], ["Ga", 0.3336, 0.0006, 0.5088], ["Ga", 0.1669, 0.167, 0.5092], ["Ga", 0.3327, 0.4995, 0.5098], ["Ga", 0.5, 0.8331, 0.5097], ["Ga", 0.5, 0.3339, 0.5087], ["Ga", 0.6671, 0.6677, 0.5094], ["Ga", 0.8337, 1.0, 0.5092], ["Ga", 0.6664, 0.1663, 0.5087], ["Ga", 0.8335, 0.5006, 0.5094], ["Ga", 0.0001, 0.8332, 0.5088], ["Ga", 0.0001, 0.3343, 0.5101], ["N", 0.0, 0.5, 0.4963], ["N", 0.1667, 0.8333, 0.4963], ["N", 0.0, 0.0, 0.4963], ["N", 0.1667, 0.3333, 0.4963], ["N", 0.3333, 0.6667, 0.4963], ["N", 0.3333, 0.1667, 0.4963], ["N", 0.5, 0.5, 0.4963], ["N", 0.6667, 0.8333, 0.4963], ["N", 0.5, 0.0, 0.4963], ["N", 0.6667, 0.3333, 0.4963], ["N", 0.8333, 0.6667, 0.4963], ["N", 0.8333, 0.1667, 0.4963], ["Ga", 0.0, 0.5, 0.4572], ["Ga", 0.1667, 0.8333, 0.4572], ["Ga", 0.0, 0.0, 0.4572], ["Ga", 0.1667, 0.3333, 0.4572], ["Ga", 0.3333, 0.6667, 0.4572], ["Ga", 0.3333, 0.1667, 0.4572], ["Ga", 0.5, 0.5, 0.4572], ["Ga", 0.6667, 0.8333, 0.4572], ["Ga", 0.5, 0.0, 0.4572], ["Ga", 0.6667, 0.3333, 0.4572], ["Ga", 0.8333, 0.6667, 0.4572], ["Ga", 0.8333, 0.1667, 0.4572], ["N", 0.1667, 0.6667, 0.4444], ["N", 0.3333, 1.0, 0.4444], ["N", 0.1667, 0.1667, 0.4444], ["N", 0.3333, 0.5, 0.4444], ["N", 0.5, 0.8333, 0.4444], ["N", 0.5, 0.3333, 0.4444], ["N", 0.6667, 0.6667, 0.4444], ["N", 0.8333, 1.0, 0.4444], ["N", 0.6667, 0.1667, 0.4444], ["N", 0.8333, 0.5, 0.4444], ["N", 0.0, 0.8333, 0.4444], ["N", 1.0, 0.3333, 0.4444], ["Ga", 0.1667, 0.6667, 0.4052], ["Ga", 0.3333, 1.0, 0.4052], ["Ga", 0.1667, 0.1667, 0.4052], ["Ga", 0.3333, 0.5, 0.4052], ["Ga", 0.5, 0.8333, 0.4052], ["Ga", 0.5, 0.3333, 0.4052], ["Ga", 0.6667, 0.6667, 0.4052], ["Ga", 0.8333, 1.0, 0.4052], ["Ga", 0.6667, 0.1667, 0.4052], ["Ga", 0.8333, 0.5, 0.4052], ["Ga", 0.0, 0.8333, 0.4052], ["Ga", 1.0, 0.3333, 0.4052], ["N", 0.0, 0.5, 0.3924], ["N", 0.1667, 0.8333, 0.3924], ["N", 0.0, 0.0, 0.3924], ["N", 0.1667, 0.3333, 0.3924], ["N", 0.3333, 0.6667, 0.3924], ["N", 0.3333, 0.1667, 0.3924], ["N", 0.5, 0.5, 0.3924], ["N", 0.6667, 0.8333, 0.3924], ["N", 0.5, 0.0, 0.3924], ["N", 0.6667, 0.3333, 0.3924], ["N", 0.8333, 0.6667, 0.3924], ["N", 0.8333, 0.1667, 0.3924], ["Ga", 0.0, 0.5, 0.3533], ["Ga", 0.1667, 0.8333, 0.3533], ["Ga", 0.0, 0.0, 0.3533], ["Ga", 0.1667, 0.3333, 0.3533], ["Ga", 0.3333, 0.6667, 0.3533], ["Ga", 0.3333, 0.1667, 0.3533], ["Ga", 0.5, 0.5, 0.3533], ["Ga", 0.6667, 0.8333, 0.3533], ["Ga", 0.5, 0.0, 0.3533], ["Ga", 0.6667, 0.3333, 0.3533], ["Ga", 0.8333, 0.6667, 0.3533], ["Ga", 0.8333, 0.1667, 0.3533], ["N", 0.1667, 0.6667, 0.3405], ["N", 0.3333, 1.0, 0.3405], ["N", 0.1667, 0.1667, 0.3405], ["N", 0.3333, 0.5, 0.3405], ["N", 0.5, 0.8333, 0.3405], ["N", 0.5, 0.3333, 0.3405], ["N", 0.6667, 0.6667, 0.3405], ["N", 0.8333, 1.0, 0.3405], ["N", 0.6667, 0.1667, 0.3405], ["N", 0.8333, 0.5, 0.3405], ["N", 0.0, 0.8333, 0.3405], ["N", 1.0, 0.3333, 0.3405], ["H", 0.3333, 1.0, 0.3201], ["H", 0.1667, 0.1667, 0.3201], ["H", 0.3333, 0.5, 0.3201], ["H", 0.5, 0.8333, 0.3201], ["H", 0.6667, 0.6667, 0.3201], ["H", 0.6667, 0.1667, 0.3201], ["H", 0.8333, 0.5, 0.3201], ["H", 0.0, 0.8333, 0.3201], ["H", 1.0, 0.3333, 0.3201], ["Ga", 0.0015, 0.5012, 0.9985], ["Ga", 0.1689, 0.8443, 0.0015], ["Ga", 0.9834, 0.9894, 0.0016], ["Ga", 0.1691, 0.3282, 0.0002], ["Ga", 0.3171, 0.6576, 0.0018], ["Ga", 0.3433, 0.1744, 0.9976], ["Ga", 0.5059, 0.5021, 0.0009], ["Ga", 0.6773, 0.833, 0.002], ["Ga", 0.5015, 0.0057, 0.9999], ["Ga", 0.6879, 0.3379, 0.9995], ["Ga", 0.8331, 0.6644, 0.9956], ["Ga", 0.841, 0.1676, 0.9994], ["N", 0.165, 0.6761, 0.0144], ["N", 0.3375, 0.0081, 0.014], ["N", 0.1637, 0.1583, 0.0112], ["N", 0.3348, 0.4996, 0.0129], ["N", 0.4982, 0.8291, 0.0095], ["N", 0.513, 0.3362, 0.0121], ["N", 0.6716, 0.6659, 0.0134], ["N", 0.8298, 0.0038, 0.0162], ["N", 0.674, 0.1665, 0.0123], ["N", 0.8415, 0.5086, 0.0135], ["N", 0.9944, 0.8292, 0.0124], ["N", 0.0045, 0.3358, 0.0123], ["Ga", 0.1654, 0.6676, 0.0525], ["Ga", 0.3336, 0.0015, 0.0521], ["Ga", 0.1666, 0.165, 0.051], ["Ga", 0.3337, 0.4997, 0.052], ["Ga", 0.4999, 0.8333, 0.0511], ["Ga", 0.5021, 0.3328, 0.0512], ["Ga", 0.6686, 0.6662, 0.0519], ["Ga", 0.8334, 0.0013, 0.0535], ["Ga", 0.6683, 0.1671, 0.0515], ["Ga", 0.8348, 0.5022, 0.0516], ["Ga", 0.9981, 0.8313, 0.0514], ["Ga", 0.0002, 0.3338, 0.0513], ["N", 0.0, 0.5, 0.0647], ["N", 0.1667, 0.8333, 0.0647], ["N", 0.0, 0.0, 0.0647], ["N", 0.1667, 0.3333, 0.0647], ["N", 0.3333, 0.6667, 0.0647], ["N", 0.3333, 0.1667, 0.0647], ["N", 0.5, 0.5, 0.0647], ["N", 0.6667, 0.8333, 0.0647], ["N", 0.5, 0.0, 0.0647], ["N", 0.6667, 0.3333, 0.0647], ["N", 0.8333, 0.6667, 0.0647], ["N", 0.8333, 0.1667, 0.0647], ["Ga", 0.0, 0.5, 0.1039], ["Ga", 0.1667, 0.8333, 0.1039], ["Ga", 0.0, 0.0, 0.1039], ["Ga", 0.1667, 0.3333, 0.1039], ["Ga", 0.3333, 0.6667, 0.1039], ["Ga", 0.3333, 0.1667, 0.1039], ["Ga", 0.5, 0.5, 0.1039], ["Ga", 0.6667, 0.8333, 0.1039], ["Ga", 0.5, 0.0, 0.1039], ["Ga", 0.6667, 0.3333, 0.1039], ["Ga", 0.8333, 0.6667, 0.1039], ["Ga", 0.8333, 0.1667, 0.1039], ["N", 0.1667, 0.6667, 0.1167], ["N", 0.3333, 1.0, 0.1167], ["N", 0.1667, 0.1667, 0.1167], ["N", 0.3333, 0.5, 0.1167], ["N", 0.5, 0.8333, 0.1167], ["N", 0.5, 0.3333, 0.1167], ["N", 0.6667, 0.6667, 0.1167], ["N", 0.8333, 1.0, 0.1167], ["N", 0.6667, 0.1667, 0.1167], ["N", 0.8333, 0.5, 0.1167], ["N", 0.0, 0.8333, 0.1167], ["N", 1.0, 0.3333, 0.1167], ["Ga", 0.1667, 0.6667, 0.1558], ["Ga", 0.3333, 1.0, 0.1558], ["Ga", 0.1667, 0.1667, 0.1558], ["Ga", 0.3333, 0.5, 0.1558], ["Ga", 0.5, 0.8333, 0.1558], ["Ga", 0.5, 0.3333, 0.1558], ["Ga", 0.6667, 0.6667, 0.1558], ["Ga", 0.8333, 1.0, 0.1558], ["Ga", 0.6667, 0.1667, 0.1558], ["Ga", 0.8333, 0.5, 0.1558], ["Ga", 0.0, 0.8333, 0.1558], ["Ga", 1.0, 0.3333, 0.1558], ["N", 0.0, 0.5, 0.1686], ["N", 0.1667, 0.8333, 0.1686], ["N", 0.0, 0.0, 0.1686], ["N", 0.1667, 0.3333, 0.1686], ["N", 0.3333, 0.6667, 0.1686], ["N", 0.3333, 0.1667, 0.1686], ["N", 0.5, 0.5, 0.1686], ["N", 0.6667, 0.8333, 0.1686], ["N", 0.5, 0.0, 0.1686], ["N", 0.6667, 0.3333, 0.1686], ["N", 0.8333, 0.6667, 0.1686], ["N", 0.8333, 0.1667, 0.1686], ["Ga", 0.0, 0.5, 0.2077], ["Ga", 0.1667, 0.8333, 0.2077], ["Ga", 0.0, 0.0, 0.2077], ["Ga", 0.1667, 0.3333, 0.2077], ["Ga", 0.3333, 0.6667, 0.2077], ["Ga", 0.3333, 0.1667, 0.2077], ["Ga", 0.5, 0.5, 0.2077], ["Ga", 0.6667, 0.8333, 0.2077], ["Ga", 0.5, 0.0, 0.2077], ["Ga", 0.6667, 0.3333, 0.2077], ["Ga", 0.8333, 0.6667, 0.2077], ["Ga", 0.8333, 0.1667, 0.2077], ["N", 0.1667, 0.6667, 0.2205], ["N", 0.3333, 1.0, 0.2205], ["N", 0.1667, 0.1667, 0.2205], ["N", 0.3333, 0.5, 0.2205], ["N", 0.5, 0.8333, 0.2205], ["N", 0.5, 0.3333, 0.2205], ["N", 0.6667, 0.6667, 0.2205], ["N", 0.8333, 1.0, 0.2205], ["N", 0.6667, 0.1667, 0.2205], ["N", 0.8333, 0.5, 0.2205], ["N", 0.0, 0.8333, 0.2205], ["N", 1.0, 0.3333, 0.2205], ["H", 0.3333, 1.0, 0.2409], ["H", 0.1667, 0.1667, 0.2409], ["H", 0.3333, 0.5, 0.2409], ["H", 0.5, 0.8333, 0.2409], ["H", 0.6667, 0.6667, 0.2409], ["H", 0.6667, 0.1667, 0.2409], ["H", 0.8333, 0.5, 0.2409], ["H", 0.0, 0.8333, 0.2409], ["H", 1.0, 0.3333, 0.2409], ["Ge", 0.5909, 0.0153, 0.783], ["O", 0.4025, 0.8098, 0.8523], ["O", 0.3301, 0.8468, 0.6405], ["Ge", 0.8094, 0.9745, 0.95], ["O", 0.3342, 0.5406, 0.6813], ["O", 0.5794, 0.8517, 0.7851], ["N", 0.1248, 0.9062, 0.7809], ["O", 0.794, 0.1481, 0.5959], ["O", 0.5018, 0.2522, 0.8312], ["Ge", 0.9191, 0.3149, 0.7165], ["O", 0.8878, 0.6119, 0.7659], ["O", 0.3781, 0.5535, 0.8701], ["Ge", 0.2527, 0.8571, 0.7919], ["Ge", 0.2548, 0.8325, 0.8533], ["Ge", 0.172, 0.1674, 0.612], ["Ge", 0.2982, 0.1169, 0.6635], ["O", 0.8958, 0.7488, 0.8808], ["N", 0.4502, 0.1603, 0.6425], ["O", 0.2612, 0.2539, 0.8538], ["Ge", 0.0392, 0.4495, 0.9015], ["Ge", 0.9375, 0.7945, 0.7703], ["O", 0.8472, 0.9371, 0.9184], ["Ge", 0.5355, 0.6756, 0.6104], ["N", 0.6208, 0.2904, 0.7707], ["O", 0.9743, 0.2017, 0.8364], ["O", 0.5105, 0.7637, 0.908], ["O", 0.2327, 0.9529, 0.6797], ["O", 0.7829, 0.7566, 0.7874], ["O", 0.3774, 0.6576, 0.5987], ["O", 0.2007, 0.34, 0.9636], ["O", 0.4558, 0.391, 0.7387], ["O", 0.0932, 0.4418, 0.7114], ["O", 0.3423, 0.2156, 0.5973], ["Ge", 0.4782, 0.3867, 0.9448], ["O", 0.5847, 0.0455, 0.748], ["O", 0.6347, 0.3124, 0.5963], ["O", 0.5565, 0.4936, 0.6878], ["O", 0.3496, 0.0776, 0.9209], ["O", 0.0775, 0.3634, 0.8763], ["Ge", 0.4702, 0.3404, 0.7059], ["O", 0.2621, 0.5543, 0.8208], ["N", 0.9431, 0.5442, 0.9104], ["O", 0.6776, 0.4587, 0.6354], ["O", 0.4186, 0.4479, 0.9167], ["O", 0.8028, 0.311, 0.6434], ["O", 0.5502, 0.6713, 0.6452], ["O", 0.1665, 0.835, 0.5958], ["Ge", 0.0904, 0.2207, 0.8624], ["O", 0.0287, 0.784, 0.6435], ["Ge", 0.3272, 0.9693, 0.9482], ["Ge", 0.3772, 0.1851, 0.8575], ["O", 0.8565, 0.7014, 0.5971], ["Ge", 0.5166, 0.156, 0.7416], ["N", 0.6186, 0.35, 0.9318], ["O", 0.3625, 0.8386, 0.9356], ["O", 0.8246, 0.8661, 0.9742], ["O", 0.2598, 0.7148, 0.7755], ["O", 0.0704, 0.855, 0.9147], ["Ge", 0.1822, 0.8052, 0.6589], ["O", 0.1486, 0.559, 0.971], ["O", 0.9022, 0.2022, 0.7425], ["N", 0.6806, 0.8452, 0.5999], ["Si", 0.5216, 0.8974, 0.9252], ["Ge", 0.1635, 0.5068, 0.6791], ["O", 0.5808, 0.0514, 0.9101], ["O", 0.175, 0.8959, 0.9663], ["Ge", 0.6784, 0.8042, 0.8058], ["O", 0.8805, 0.087, 0.6412], ["O", 0.393, 0.3724, 0.6412], ["Ge", 0.9005, 0.2401, 0.6555], ["Si", 0.8645, 0.0991, 0.8143], ["Ge", 0.7888, 0.4111, 0.6182], ["Ge", 0.9622, 0.9126, 0.8987], ["N", 0.179, 0.216, 0.7533], ["O", 0.9832, 0.9146, 0.7427], ["O", 0.8371, 0.4081, 0.7292], ["O", 0.4713, 0.0112, 0.5952], ["O", 0.4844, 0.0638, 0.9666], ["O", 0.2246, 0.5398, 0.9176], ["Si", 0.0086, 0.7112, 0.896], ["Ge", 0.2382, 0.5513, 0.786], ["O", 0.0409, 0.9955, 0.5979], ["O", 0.0735, 0.4039, 0.7785], ["O", 0.841, 0.2094, 0.6893], ["O", 0.3121, 0.2234, 0.6913], ["O", 0.3628, 0.2354, 0.9625], ["O", 0.5051, 0.2494, 0.8821], ["Ge", 0.8052, 0.4702, 0.9421], ["O", 0.3316, 0.0742, 0.7431], ["O", 0.3473, 0.4964, 0.7707], ["O", 0.5331, 0.5214, 0.597], ["O", 0.8372, 0.6222, 0.9589], ["Ge", 0.508, 0.3291, 0.6219], ["O", 0.9851, 0.3373, 0.9294], ["Ge", 0.4562, 0.5172, 0.6628], ["O", 0.538, 0.5321, 0.9652], ["Ge", 0.7754, 0.4395, 0.7579], ["O", 0.8234, 0.3737, 0.9693], ["O", 0.6295, 0.918, 0.9497], ["O", 0.1585, 0.1077, 0.6445], ["Ge", 0.3979, 0.5835, 0.9043], ["O", 0.1297, 0.2836, 0.5982], ["O", 0.3759, 0.2801, 0.7879], ["Ge", 0.4819, 0.2124, 0.7977], ["Ge", 0.0176, 0.8198, 0.6098], ["O", 0.7405, 0.13, 0.803], ["O", 0.0783, 0.3713, 0.6561], ["O", 0.8957, 0.1356, 0.9658], ["Ge", 0.035, 0.238, 0.765], ["O", 0.1331, 0.716, 0.8769], ["O", 0.7877, 0.9425, 0.8268], ["O", 0.5563, 0.6756, 0.8269], ["O", 0.9415, 0.4882, 0.5996], ["Ge", 0.1379, 0.4333, 0.9485], ["Ge", 0.4033, 0.6558, 0.842], ["Ge", 0.4645, 0.0109, 0.6293], ["O", 0.9551, 0.1028, 0.7884], ["Ge", 0.1613, 0.0386, 0.7536], ["O", 0.1369, 0.6497, 0.676], ["Ge", 0.7352, 0.0085, 0.6181], ["Ge", 0.5274, 0.1821, 0.9125], ["N", 0.4324, 0.0211, 0.7949], ["Si", 0.3432, 0.3517, 0.7624], ["O", 0.5652, 0.2521, 0.7121], ["O", 0.0341, 0.0641, 0.8796], ["O", 0.2832, 0.0006, 0.8588], ["O", 0.6123, 0.0067, 0.6408], ["O", 0.175, 0.7763, 0.8224]]}, "structure_after_r2scan": {"lattice_angstrom": [[9.567, 5.524, 0.0], [-9.567, 5.524, 0.0], [0.0, 0.0, 50.011]], "sites_fractional": [["Ga", 0.989, 0.4981, 0.5636], ["Ga", 0.1693, 0.8333, 0.5597], ["Ga", 0.0009, 0.9969, 0.5592], ["Ga", 0.1614, 0.33, 0.5621], ["Ga", 0.3362, 0.6652, 0.5632], ["Ga", 0.3341, 0.1684, 0.5598], ["Ga", 0.4991, 0.4999, 0.5604], ["Ga", 0.6692, 0.8383, 0.5618], ["Ga", 0.498, 0.0004, 0.5605], ["Ga", 0.6602, 0.3287, 0.5589], ["Ga", 0.8302, 0.6685, 0.5604], ["Ga", 0.8292, 0.1649, 0.5608], ["N", 0.1647, 0.6606, 0.5501], ["N", 0.3319, 0.0022, 0.5473], ["N", 0.1656, 0.1659, 0.5479], ["N", 0.3289, 0.4951, 0.5488], ["N", 0.4993, 0.8337, 0.5484], ["N", 0.4974, 0.334, 0.5473], ["N", 0.6648, 0.6695, 0.548], ["N", 0.8362, 0.001, 0.5482], ["N", 0.664, 0.1655, 0.547], ["N", 0.8271, 0.4995, 0.5481], ["N", 0.9999, 0.8315, 0.547], ["N", 0.9965, 0.3351, 0.5496], ["Ga", 0.1666, 0.6648, 0.5102], ["Ga", 0.3334, 0.0005, 0.5088], ["Ga", 0.1667, 0.1671, 0.509], ["Ga", 0.3324, 0.4994, 0.5098], ["Ga", 0.4997, 0.8331, 0.5096], ["Ga", 0.4997, 0.3338, 0.5086], ["Ga", 0.6666, 0.6675, 0.5093], ["Ga", 0.8332, 0.9997, 0.5092], ["Ga", 0.6661, 0.1661, 0.5087], ["Ga", 0.8332, 0.5004, 0.5092], ["Ga", 1.0, 0.833, 0.5086], ["Ga", 0.9998, 0.3342, 0.5101], ["N", 0.0, 0.5, 0.4963], ["N", 0.1667, 0.8333, 0.4963], ["N", 0.0, 0.0, 0.4963], ["N", 0.1667, 0.3333, 0.4963], ["N", 0.3333, 0.6667, 0.4963], ["N", 0.3333, 0.1667, 0.4963], ["N", 0.5, 0.5, 0.4963], ["N", 0.6667, 0.8333, 0.4963], ["N", 0.5, 0.0, 0.4963], ["N", 0.6667, 0.3333, 0.4963], ["N", 0.8333, 0.6667, 0.4963], ["N", 0.8333, 0.1667, 0.4963], ["Ga", 0.0, 0.5, 0.4572], ["Ga", 0.1667, 0.8333, 0.4572], ["Ga", 0.0, 0.0, 0.4572], ["Ga", 0.1667, 0.3333, 0.4572], ["Ga", 0.3333, 0.6667, 0.4572], ["Ga", 0.3333, 0.1667, 0.4572], ["Ga", 0.5, 0.5, 0.4572], ["Ga", 0.6667, 0.8333, 0.4572], ["Ga", 0.5, 0.0, 0.4572], ["Ga", 0.6667, 0.3333, 0.4572], ["Ga", 0.8333, 0.6667, 0.4572], ["Ga", 0.8333, 0.1667, 0.4572], ["N", 0.1667, 0.6667, 0.4444], ["N", 0.3333, 1.0, 0.4444], ["N", 0.1667, 0.1667, 0.4444], ["N", 0.3333, 0.5, 0.4444], ["N", 0.5, 0.8333, 0.4444], ["N", 0.5, 0.3333, 0.4444], ["N", 0.6667, 0.6667, 0.4444], ["N", 0.8333, 1.0, 0.4444], ["N", 0.6667, 0.1667, 0.4444], ["N", 0.8333, 0.5, 0.4444], ["N", 0.0, 0.8333, 0.4444], ["N", 1.0, 0.3333, 0.4444], ["Ga", 0.1667, 0.6667, 0.4052], ["Ga", 0.3333, 1.0, 0.4052], ["Ga", 0.1667, 0.1667, 0.4052], ["Ga", 0.3333, 0.5, 0.4052], ["Ga", 0.5, 0.8333, 0.4052], ["Ga", 0.5, 0.3333, 0.4052], ["Ga", 0.6667, 0.6667, 0.4052], ["Ga", 0.8333, 1.0, 0.4052], ["Ga", 0.6667, 0.1667, 0.4052], ["Ga", 0.8333, 0.5, 0.4052], ["Ga", 0.0, 0.8333, 0.4052], ["Ga", 1.0, 0.3333, 0.4052], ["N", 0.0, 0.5, 0.3924], ["N", 0.1667, 0.8333, 0.3924], ["N", 0.0, 0.0, 0.3924], ["N", 0.1667, 0.3333, 0.3924], ["N", 0.3333, 0.6667, 0.3924], ["N", 0.3333, 0.1667, 0.3924], ["N", 0.5, 0.5, 0.3924], ["N", 0.6667, 0.8333, 0.3924], ["N", 0.5, 0.0, 0.3924], ["N", 0.6667, 0.3333, 0.3924], ["N", 0.8333, 0.6667, 0.3924], ["N", 0.8333, 0.1667, 0.3924], ["Ga", 0.0, 0.5, 0.3533], ["Ga", 0.1667, 0.8333, 0.3533], ["Ga", 0.0, 0.0, 0.3533], ["Ga", 0.1667, 0.3333, 0.3533], ["Ga", 0.3333, 0.6667, 0.3533], ["Ga", 0.3333, 0.1667, 0.3533], ["Ga", 0.5, 0.5, 0.3533], ["Ga", 0.6667, 0.8333, 0.3533], ["Ga", 0.5, 0.0, 0.3533], ["Ga", 0.6667, 0.3333, 0.3533], ["Ga", 0.8333, 0.6667, 0.3533], ["Ga", 0.8333, 0.1667, 0.3533], ["N", 0.1667, 0.6667, 0.3405], ["N", 0.3333, 1.0, 0.3405], ["N", 0.1667, 0.1667, 0.3405], ["N", 0.3333, 0.5, 0.3405], ["N", 0.5, 0.8333, 0.3405], ["N", 0.5, 0.3333, 0.3405], ["N", 0.6667, 0.6667, 0.3405], ["N", 0.8333, 1.0, 0.3405], ["N", 0.6667, 0.1667, 0.3405], ["N", 0.8333, 0.5, 0.3405], ["N", 0.0, 0.8333, 0.3405], ["N", 1.0, 0.3333, 0.3405], ["H", 0.3333, 1.0, 0.3201], ["H", 0.1667, 0.1667, 0.3201], ["H", 0.3333, 0.5, 0.3201], ["H", 0.5, 0.8333, 0.3201], ["H", 0.6667, 0.6667, 0.3201], ["H", 0.6667, 0.1667, 0.3201], ["H", 0.8333, 0.5, 0.3201], ["H", 0.0, 0.8333, 0.3201], ["H", 1.0, 0.3333, 0.3201], ["Ga", 0.0031, 0.5023, 0.9999], ["Ga", 0.167, 0.8413, 0.0015], ["Ga", 0.9848, 0.9888, 0.0015], ["Ga", 0.1674, 0.3299, 0.0002], ["Ga", 0.3337, 0.6663, 0.0056], ["Ga", 0.3399, 0.1737, 0.9976], ["Ga", 0.5055, 0.501, 0.0004], ["Ga", 0.6808, 0.834, 0.0021], ["Ga", 0.4998, 0.0075, 0.9998], ["Ga", 0.6818, 0.3341, 0.9988], ["Ga", 0.8311, 0.6602, 0.9951], ["Ga", 0.838, 0.1666, 1.0], ["N", 0.1709, 0.674, 0.0135], ["N", 0.3344, 0.0065, 0.014], ["N", 0.1626, 0.1597, 0.0112], ["N", 0.3357, 0.4992, 0.0132], ["N", 0.5058, 0.836, 0.0104], ["N", 0.5105, 0.3349, 0.0119], ["N", 0.6712, 0.6645, 0.013], ["N", 0.8327, 0.0042, 0.0162], ["N", 0.6713, 0.1651, 0.0126], ["N", 0.8401, 0.5049, 0.0129], ["N", 0.9924, 0.8262, 0.0123], ["N", 0.0031, 0.3351, 0.0127], ["Ga", 0.1653, 0.6675, 0.0526], ["Ga", 0.3334, 0.0017, 0.0521], ["Ga", 0.1664, 0.165, 0.0511], ["Ga", 0.3337, 0.4983, 0.0526], ["Ga", 0.5025, 0.8358, 0.0519], ["Ga", 0.5019, 0.3326, 0.0511], ["Ga", 0.6685, 0.6658, 0.0518], ["Ga", 0.8339, 0.0016, 0.0537], ["Ga", 0.6679, 0.1672, 0.0516], ["Ga", 0.8339, 0.5015, 0.0514], ["Ga", 0.9974, 0.831, 0.0515], ["Ga", 0.9999, 0.3333, 0.0517], ["N", 0.0, 0.5, 0.0647], ["N", 0.1667, 0.8333, 0.0647], ["N", 0.0, 0.0, 0.0647], ["N", 0.1667, 0.3333, 0.0647], ["N", 0.3333, 0.6667, 0.0647], ["N", 0.3333, 0.1667, 0.0647], ["N", 0.5, 0.5, 0.0647], ["N", 0.6667, 0.8333, 0.0647], ["N", 0.5, 0.0, 0.0647], ["N", 0.6667, 0.3333, 0.0647], ["N", 0.8333, 0.6667, 0.0647], ["N", 0.8333, 0.1667, 0.0647], ["Ga", 0.0, 0.5, 0.1039], ["Ga", 0.1667, 0.8333, 0.1039], ["Ga", 0.0, 0.0, 0.1039], ["Ga", 0.1667, 0.3333, 0.1039], ["Ga", 0.3333, 0.6667, 0.1039], ["Ga", 0.3333, 0.1667, 0.1039], ["Ga", 0.5, 0.5, 0.1039], ["Ga", 0.6667, 0.8333, 0.1039], ["Ga", 0.5, 0.0, 0.1039], ["Ga", 0.6667, 0.3333, 0.1039], ["Ga", 0.8333, 0.6667, 0.1039], ["Ga", 0.8333, 0.1667, 0.1039], ["N", 0.1667, 0.6667, 0.1167], ["N", 0.3333, 1.0, 0.1167], ["N", 0.1667, 0.1667, 0.1167], ["N", 0.3333, 0.5, 0.1167], ["N", 0.5, 0.8333, 0.1167], ["N", 0.5, 0.3333, 0.1167], ["N", 0.6667, 0.6667, 0.1167], ["N", 0.8333, 1.0, 0.1167], ["N", 0.6667, 0.1667, 0.1167], ["N", 0.8333, 0.5, 0.1167], ["N", 0.0, 0.8333, 0.1167], ["N", 1.0, 0.3333, 0.1167], ["Ga", 0.1667, 0.6667, 0.1558], ["Ga", 0.3333, 1.0, 0.1558], ["Ga", 0.1667, 0.1667, 0.1558], ["Ga", 0.3333, 0.5, 0.1558], ["Ga", 0.5, 0.8333, 0.1558], ["Ga", 0.5, 0.3333, 0.1558], ["Ga", 0.6667, 0.6667, 0.1558], ["Ga", 0.8333, 1.0, 0.1558], ["Ga", 0.6667, 0.1667, 0.1558], ["Ga", 0.8333, 0.5, 0.1558], ["Ga", 0.0, 0.8333, 0.1558], ["Ga", 1.0, 0.3333, 0.1558], ["N", 0.0, 0.5, 0.1686], ["N", 0.1667, 0.8333, 0.1686], ["N", 0.0, 0.0, 0.1686], ["N", 0.1667, 0.3333, 0.1686], ["N", 0.3333, 0.6667, 0.1686], ["N", 0.3333, 0.1667, 0.1686], ["N", 0.5, 0.5, 0.1686], ["N", 0.6667, 0.8333, 0.1686], ["N", 0.5, 0.0, 0.1686], ["N", 0.6667, 0.3333, 0.1686], ["N", 0.8333, 0.6667, 0.1686], ["N", 0.8333, 0.1667, 0.1686], ["Ga", 0.0, 0.5, 0.2077], ["Ga", 0.1667, 0.8333, 0.2077], ["Ga", 0.0, 0.0, 0.2077], ["Ga", 0.1667, 0.3333, 0.2077], ["Ga", 0.3333, 0.6667, 0.2077], ["Ga", 0.3333, 0.1667, 0.2077], ["Ga", 0.5, 0.5, 0.2077], ["Ga", 0.6667, 0.8333, 0.2077], ["Ga", 0.5, 0.0, 0.2077], ["Ga", 0.6667, 0.3333, 0.2077], ["Ga", 0.8333, 0.6667, 0.2077], ["Ga", 0.8333, 0.1667, 0.2077], ["N", 0.1667, 0.6667, 0.2205], ["N", 0.3333, 1.0, 0.2205], ["N", 0.1667, 0.1667, 0.2205], ["N", 0.3333, 0.5, 0.2205], ["N", 0.5, 0.8333, 0.2205], ["N", 0.5, 0.3333, 0.2205], ["N", 0.6667, 0.6667, 0.2205], ["N", 0.8333, 1.0, 0.2205], ["N", 0.6667, 0.1667, 0.2205], ["N", 0.8333, 0.5, 0.2205], ["N", 0.0, 0.8333, 0.2205], ["N", 1.0, 0.3333, 0.2205], ["H", 0.3333, 1.0, 0.2409], ["H", 0.1667, 0.1667, 0.2409], ["H", 0.3333, 0.5, 0.2409], ["H", 0.5, 0.8333, 0.2409], ["H", 0.6667, 0.6667, 0.2409], ["H", 0.6667, 0.1667, 0.2409], ["H", 0.8333, 0.5, 0.2409], ["H", 0.0, 0.8333, 0.2409], ["H", 1.0, 0.3333, 0.2409], ["Ge", 0.5653, 0.9941, 0.7822], ["O", 0.3779, 0.7941, 0.8511], ["O", 0.3227, 0.8408, 0.6409], ["Ge", 0.8024, 0.9756, 0.9496], ["O", 0.3202, 0.5275, 0.682], ["O", 0.5555, 0.8313, 0.7843], ["N", 0.0996, 0.8809, 0.7794], ["O", 0.7865, 0.142, 0.5958], ["O", 0.4757, 0.2291, 0.8304], ["Ge", 0.9026, 0.3023, 0.7154], ["O", 0.8547, 0.5874, 0.7665], ["O", 0.3525, 0.5404, 0.8704], ["Ge", 0.2273, 0.8342, 0.7914], ["Ge", 0.2293, 0.8152, 0.8527], ["Ge", 0.1649, 0.1634, 0.6117], ["Ge", 0.2869, 0.1086, 0.6629], ["O", 0.8721, 0.7335, 0.8815], ["N", 0.4405, 0.1537, 0.6424], ["O", 0.2392, 0.2397, 0.8529], ["Ge", 0.0156, 0.4333, 0.9], ["Ge", 0.911, 0.7718, 0.7697], ["O", 0.8494, 0.9486, 0.9181], ["Ge", 0.5269, 0.6695, 0.6105], ["N", 0.5927, 0.2655, 0.7699], ["O", 0.9521, 0.1845, 0.8349], ["O", 0.4898, 0.7526, 0.9074], ["O", 0.222, 0.9455, 0.6795], ["O", 0.7591, 0.738, 0.7874], ["O", 0.3699, 0.6531, 0.5987], ["O", 0.1899, 0.3536, 0.9637], ["O", 0.4327, 0.3708, 0.7389], ["O", 0.0765, 0.4314, 0.7114], ["O", 0.3366, 0.2127, 0.5974], ["Ge", 0.46, 0.3822, 0.9441], ["O", 0.5575, 0.0228, 0.7472], ["O", 0.6275, 0.3088, 0.5961], ["O", 0.5427, 0.485, 0.6887], ["O", 0.3315, 0.0671, 0.9212], ["O", 0.0549, 0.3498, 0.8743], ["Ge", 0.4525, 0.3287, 0.7056], ["O", 0.2379, 0.5343, 0.8206], ["N", 0.9188, 0.5265, 0.9095], ["O", 0.668, 0.4532, 0.6355], ["O", 0.3919, 0.4373, 0.9167], ["O", 0.7934, 0.3073, 0.6431], ["O", 0.5389, 0.6644, 0.6456], ["O", 0.1611, 0.8339, 0.5959], ["Ge", 0.0671, 0.2048, 0.8611], ["O", 0.02, 0.7767, 0.6432], ["Ge", 0.3156, 0.9605, 0.9484], ["Ge", 0.3519, 0.1672, 0.8568], ["O", 0.8501, 0.6971, 0.5969], ["Ge", 0.4907, 0.1344, 0.7405], ["N", 0.597, 0.3475, 0.929], ["O", 0.3507, 0.8297, 0.9362], ["O", 0.8213, 0.8677, 0.9734], ["O", 0.2344, 0.6913, 0.7754], ["O", 0.0548, 0.8424, 0.9139], ["Ge", 0.1731, 0.798, 0.6587], ["O", 0.0753, 0.5375, 0.9657], ["O", 0.8812, 0.186, 0.7412], ["N", 0.6731, 0.8386, 0.6001], ["Si", 0.508, 0.8898, 0.9245], ["Ge", 0.1514, 0.4986, 0.6791], ["O", 0.5618, 0.0426, 0.9092], ["O", 0.164, 0.8885, 0.9665], ["Ge", 0.6541, 0.7855, 0.8055], ["O", 0.8728, 0.0808, 0.6409], ["O", 0.384, 0.3651, 0.6416], ["Ge", 0.8886, 0.233, 0.6545], ["Si", 0.8391, 0.0798, 0.8134], ["Ge", 0.7806, 0.4084, 0.6179], ["Ge", 0.9468, 0.9013, 0.8981], ["N", 0.1533, 0.1929, 0.7531], ["O", 0.9563, 0.8917, 0.7421], ["O", 0.819, 0.3928, 0.7292], ["O", 0.4647, 0.0046, 0.5953], ["O", 0.4736, 0.0584, 0.9663], ["O", 0.195, 0.5266, 0.917], ["Si", 0.9857, 0.6948, 0.896], ["Ge", 0.2126, 0.5279, 0.7859], ["O", 0.0344, 0.9921, 0.5977], ["O", 0.0481, 0.3802, 0.7788], ["O", 0.8247, 0.1992, 0.6882], ["O", 0.2955, 0.2115, 0.6911], ["O", 0.3467, 0.2329, 0.9626], ["O", 0.4801, 0.2324, 0.8811], ["Ge", 0.7825, 0.4572, 0.9414], ["O", 0.3064, 0.0539, 0.7427], ["O", 0.3207, 0.4733, 0.7705], ["O", 0.5246, 0.5158, 0.5972], ["O", 0.8212, 0.6114, 0.9585], ["Ge", 0.4991, 0.3231, 0.6218], ["O", 0.9587, 0.3095, 0.926], ["Ge", 0.4449, 0.5101, 0.6629], ["O", 0.526, 0.5283, 0.9645], ["Ge", 0.7471, 0.4159, 0.7572], ["O", 0.7777, 0.3434, 0.9669], ["O", 0.6218, 0.9138, 0.948], ["O", 0.1484, 0.1021, 0.6442], ["Ge", 0.3701, 0.5723, 0.9046], ["O", 0.1254, 0.2821, 0.5982], ["O", 0.3496, 0.2583, 0.7877], ["Ge", 0.4543, 0.1886, 0.7969], ["Ge", 0.0107, 0.8163, 0.6096], ["O", 0.7146, 0.1098, 0.8021], ["O", 0.0662, 0.3645, 0.656], ["O", 0.8868, 0.1364, 0.9657], ["Ge", 0.0093, 0.2162, 0.7642], ["O", 0.108, 0.6985, 0.8763], ["O", 0.7624, 0.9244, 0.8263], ["O", 0.531, 0.6577, 0.8266], ["O", 0.9344, 0.4851, 0.5996], ["Ge", 0.0952, 0.4147, 0.9483], ["Ge", 0.3784, 0.6386, 0.8418], ["Ge", 0.457, 0.005, 0.6293], ["O", 0.9253, 0.0791, 0.7872], ["Ge", 0.1351, 0.0158, 0.7528], ["O", 0.128, 0.6435, 0.6764], ["Ge", 0.7266, 0.0015, 0.6177], ["Ge", 0.5078, 0.1739, 0.912], ["N", 0.4059, 0.9977, 0.794], ["Si", 0.3175, 0.3293, 0.762], ["O", 0.5448, 0.2365, 0.7119], ["O", 0.0102, 0.0408, 0.8757], ["O", 0.2554, 0.9827, 0.858], ["O", 0.6051, 0.0012, 0.6408], ["O", 0.1481, 0.757, 0.822]]}, "definitions": "The barrier for holes is the channel's valence edge less the insulator's, and that for electrons is the insulator's conduction edge less the channel's. By our own rule, the glass's valence edge passes over one filled level for every 20 anions, which in oxides usually puts it 0.2 to 0.7 eV under the highest, and with nitrogen can put it further. Its conduction edge passes over up to as many empty levels that are spread over fewer than ten atoms.", "run_times": ["r²SCAN and HSE06 on the channel's crystal (4 atoms): 11 s on 16 vCPUs (Intel Xeon).", "melt, quench and vibrations of the glass with PET-MAD, 6 runs (116 atoms): 1,090 to 1,237 s each on 4 vCPUs (Intel Xeon).", "r²SCAN relaxation of the glass in the DFT code, 5 runs (116 atoms): 150 to 1,879 s each on 16 vCPUs (AMD EPYC, Intel Xeon).", "levels of the glass in the DFT code, once with HSE06 and twice with dielectric-dependent PBE0, 5 runs (116 atoms): 372 to 1,579 s each on 16 vCPUs (AMD EPYC, Intel Xeon).", "r²SCAN relaxation of the glass in the DFT code, with no result: 392 s on 16 vCPUs (AMD EPYC).", "melt and quench of the insulator on the channel with PET-MAD, 10 runs (296 atoms): 644 to 1,488 s each on 16 vCPUs (AMD EPYC, Intel Xeon).", "r²SCAN relaxation of the stack in the DFT code, 10 runs (386 atoms): 300 to 1,223 s each on 16 vCPUs (AMD EPYC)."]}